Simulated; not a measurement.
{"formula": "UPd2Ge2", "space_group": "I4/mmm", "property": "altermagnetism and spin splitting", "method": {"name": "r²SCAN", "program": "dft", "known_error": "Its classing of a given order agreed with a second analysis for all 137 antiferromagnets in our tests, so it is as sure as the calculated order and structure."}, "notes": ["These values belong to the calculated collinear order, which may well not be the real one, and another order would have others.", "In the calculated order, spins are opposed in half of the U–U pairs at 4.21 Å and in all at 5.95 Å. The real crystal's pattern can be another.", "The values leave out spin–orbit coupling.", "The remaining notes are on the crystal's structure and ground state.", "A partly filled 5f shell has several states in r²SCAN, and a calculation can end in one that is up to 0.1 eV per atom above the lowest, with another gap and another ranking of the magnetic orders. In our tests, r²SCAN's volumes for metals with moments on uranium ran from 4% too small to 7% too large.", "The moments on uranium are the spins alone, without the orbital moment, which opposes the spin and is usually as large or larger. The real moments on uranium, and their order, may be quite different, and in many such metals they vanish.", "DFT can miss strong correlation in the 5f bands of uranium, so the real states at the Fermi level may be quite different.", "r²SCAN can give a metal moments that are too large, or that the real one lacks, and can choose the wrong order."], "caution": "The crystal's structure or ground state is in some doubt; see the notes after the results.", "values": {"is_altermagnet": false, "largest_spin_moment_within_a_sphere_μB": 2.56}, "measured": ["Measured: ordered moment 1.97 μB (powder, for U, 4.2 K, neutron diffraction)."], "structure": {"cell": {"a": 4.209, "c": 10.454}, "sites": [["U", "2a", 0, 0, 0], ["Pd", "4d", 0, 0.5, 0.25], ["Ge", "4e", 0, 0, 0.3831]], "relaxed_in": "r²SCAN", "starting_structure": "a calculated one from the Materials Project"}, "ground_state": {"method": "r²SCAN", "program": "dft", "energy_above_hull_meV_per_atom": 0, "magnetic_order": "antiferromagnetic"}, "notes_on_the_results": {"notes": ["It isn't an altermagnet, since a translation takes one spin's atoms to the other's, which makes the two spins' bands the same at every k-point. None of the orders that were searched is one.", "The remaining notes are on the crystal's structure and ground state.", "In its magnetic order, a distortion strains the crystal by up to 0.8% and shifts atoms by up to 0.02 Å, which is averaged out in the structure that is given."]}}